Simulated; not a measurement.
{"formula": "HfTaFe2", "space_group": "P4/mmm", "property": "optical response and colour of a metal", "method": {"name": "r²SCAN", "program": "dft", "known_error": "In our tests on 21 metals, its reflectance near 633 nm missed the measured one by 4 percentage points in the median, but by 19 to 28 in copper, TiN and AuAl₂, and in an earlier test by 38 in VN."}, "notes": ["The spectrum is that of independent particles, without local fields or spin–orbit coupling. The free electrons' damping isn't calculated, but taken as 0.1 eV. The transitions between bands are smeared by 0.1 eV, and their lifetimes, which would smooth peaks and dips, are left out.", "A reflectance is a flat surface's at normal incidence, and the colour is that of its mirror reflection in daylight. They and ε are means over polarisations. The film is free-standing and has that mean ε, and the sunlight is AM1.5G. The sphere is far smaller than the wavelength, and a value for a range is a mean over photon energy.", "These are the figures of the magnetic order that is given, and can change much with that order. The plasma energy and colour can be far off if the moments are false.", "The lowest plasmon is taken as the first energy at which ε₁ rises through zero with an ε₂ under 2, or under 5 if that zero is sharp. The strongest peak of energy loss can lie far higher. Over 8 eV ε₁ often grazes zero, so the plasmon can be many eV wide, and another zero could have counted. Its energy hasn't been tested against measurement.", "The remaining notes are on the crystal's structure and ground state.", "r²SCAN puts the magnetic metals Cr, Fe and Co too low in energy beside many of their compounds, so one that has been made can seem unstable, most of all where that element is among its competing phases.", "r²SCAN can give a metal moments that are too large, or that the real one lacks, and can choose the wrong order."], "structure": {"cell": {"a": 4.415, "c": 3.047}, "sites": [["Hf", "1a", 0, 0, 0], ["Ta", "1c", 0.5, 0.5, 0], ["Fe", "2e", 0, 0.5, 0.5]], "relaxed_in": "r²SCAN", "starting_structure": "a calculated one from the Alexandria database"}, "values": {"unscreened_plasma_energy_of_free_electrons_eV": 4.08, "polarisation_of_plasmon_and_onset": "none, as they are those of the mean ε", "lowest_plasmon_eV": 20.31, "interband_onset_eV": null, "reflectance_percent": {"450 nm": 52, "550 nm": 54, "633 nm": 54, "650 nm": 54}, "permittivity_at_633_nm": {"ε1": 6.8, "ε2": 25}, "interband_ε2": {"0.5 eV": 53, "0.75 eV": 28, "1 eV": 29, "1.25 eV": 24, "1.5 eV": 24, "2 eV": 25, "3 eV": 21, "5 eV": 12}, "colour_CIELAB": {"L*": 78, "a*": 0, "b*": 1, "C*": 1}, "sunlight_absorbed_by_an_opaque_piece_percent": 44, "daylight_through_a_10_nm_film_percent": 18, "width_of_hyperbolic_range_eV": 0.0, "absorption_of_a_small_sphere_in_water_um2_per_um3": {"400 to 700 nm": 10, "700 to 1350 nm": 4.8}, "mean_interband_ε2_from_800_to_2500_nm": 28}, "ground_state": {"method": "r²SCAN", "program": "dft", "energy_above_hull_meV_per_atom": 118, "magnetic_order": "antiferromagnetic"}, "notes_on_the_results": {"notes": ["The mean ε₁ first rises through zero at 0.98 eV, but with an ε₂ of 31 that is too damped to count as a plasmon. The lowest zero that is sharp, or has little loss, is the plasmon at 20.31 eV.", "The mean ε₂ of the transitions between bands is already over 1 at 0.3 eV, the lowest energy that is looked at, so no onset is given. A clear window, in which it stays under 1 just above the plasmon, is looked for only where the plasmon lies under 5 eV.", "At 633 nm, depending on the polarisation, it reflects 55% across c and 52% along c, a contrast of 3 points.", "The absorption of a small sphere of it in water has no strong, clear peak between 0.5 and 5 eV, but rises to 43 μm² per μm³ by 5 eV. The sphere's plasmon needs ε₁ near −3.5 and a small ε₂.", "From 4.48 eV to 4.92 eV, ε₁ is negative for one polarisation and positive for another, and that is the widest of several such stretches. But to count as hyperbolic it has to be larger in size than ε₂ in both, and no such range is 0.05 eV wide. Within that stretch it comes nearest at 4.60 eV, where ε is −2.6 + 15i across c and 0.77 + 12i along c."]}, "run_times": {"this_property": ["r²SCAN single point with independent-particle optics (8 atoms, 1,792 k-points, 448-point k-mesh for the optics, 150 bands, k·p interpolation between the k-points, spin-polarised): 1.9 min on 16 vCPUs (Intel Xeon)."]}}